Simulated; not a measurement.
{"formula": "CaGa2P2", "space_group": "P6_3/mmc", "property": "point defect", "of": {"defect": "N on P's site"}, "method": {"name": "HSE06 supercell at one k-point, with the atoms held where r²SCAN left them after a search in PBEsol, and corrected for its size", "program": "VASP 6.6.1, with our DFT code for the band gap and the permittivities, and pydefect 0.10.1 for the correction", "known_error": "This sort of defect wasn't checked systematically, but donors' levels deeper than 0.1 eV were 0.3 eV from measured ones on average, and anion vacancies' 0.5 eV."}, "notes": ["Charges from +2 to −2 were calculated, in a supercell of 70 atoms whose images lie 10.2 Å apart. There, at one mean-value k-point, away from Γ, VASP relaxed 18 defect structures with PBEsol, and then, with r²SCAN, the best at each charge that the defect held. A relaxation stops, often at its first step in the second functional, once it is predicted to gain under 4 meV more in the first or 8 meV in the second, and that gain is counted. One that runs out of steps may have up to 50 meV left. The size correction (after Kumagai and Oba) uses a static permittivity of 15.1 to 18.1 by axis.", "An electron that might trap itself beside it wasn't sought. Only the nearest neighbours are listed, so longer bonds may be left out."], "caution": "The crystal's structure or ground state is in some doubt; see the notes after the results.", "values": {"host_band_gap_eV": 0.76, "stable_charges": [0], "transition_levels": []}, "structure": {"cell": {"a": 3.84, "c": 16.398}, "sites": [["Ca", "2a", 0, 0, 0], ["Ga", "4f", "1/3", "2/3", 0.1754], ["P", "4f", "1/3", "2/3", 0.6155]], "relaxed_in": "r²SCAN", "starting_structure": "a calculated one from the Materials Project"}, "ground_state": {"method": "r²SCAN", "program": "our DFT code", "energy_above_hull_meV_per_atom": 0, "magnetic_order": "none"}, "notes_on_the_results": {"notes": ["VASP then ran HSE06 on three of the defect's structures and on the perfect cell, with the atoms held. Those are the states that were stable in r²SCAN or might become so, and the hybrid hasn't tested any other charge. The valence-band top is the perfect cell's highest level, moved by r²SCAN's step from its k-point to the true top, and the gap of 0.8 eV is HSE06's by our DFT code.", "The defect is neutral at every Fermi level, with no level found in the gap. No positive state was found to be stable in the gap. No negative state was found to be stable in the gap (though the crossing (0/−1) lies only 0.06 eV inside the conduction band).", "Counting from the valence-band top, the study from r²SCAN's energies, in the same gap, has (0/−1) at 0.72 eV.", "At a charge of 0, it has 3 Ga at 2.12 Å and 3 Ca at 2.76 Å, where P had 3 Ga at 2.43 Å and 3 Ca at 2.92 Å.", "The remaining notes are on the crystal's structure and ground state.", "In r²SCAN, a gap as narrow as this crystal's is often half the real one, or less."]}, "run_times": {"this_property": ["Our DFT code, r²SCAN single point (10 atoms, 72 k-points): 7 s on 4 vCPUs (Intel Xeon Platinum 8488C).", "Our DFT code, HSE06 single point with band energies (10 atoms, 98 k-points, bands at 1 k-point): 38 s on 16 vCPUs (Intel Xeon).", "Our DFT code, r²SCAN single point with band energies (10 atoms, 128 k-points, bands at 4 k-points): 11 s on 4 vCPUs (Intel Xeon Platinum 8259CL).", "Our DFT code, r²SCAN DFPT Γ-point phonons, permittivity and Born charges with their ground state (10 atoms, 128 k-points, 784-point k-mesh for the density and further k-points of its own for the field's response): 45 s on 16 vCPUs (AMD EPYC).", "pydefect, finite-size charge corrections, 19 runs: 2 to 3 s each on 4 vCPUs, summing to 47 s.", "Its runs, timed or not, include those on the perfect crystal, and the semilocal search for the defect's structures."]}}